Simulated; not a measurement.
{"material": "amorphous Y₀.₈Ga₀.₂O₁.₅ on GaN", "family": "amorphous insulators on GaN and silicon carbide", "design": {"channel": "GaN", "host": "Y", "guest": "Ga", "share": 0.2, "nitrogen": 0}, "what": "one cell of amorphous Y₀.₈Ga₀.₂O₁.₅", "formula": "Ga8Y32O60", "method": "Quenched from the melt with the learned potential PET-MAD, which also gave the vibrations, and relaxed with its cell in r²SCAN (our DFT code). The gap with vibrations is from one snapshot, so its difference from the gap at rest is noisy. A gap is at Γ. It passes over one filled level for every 20 anions, and up to as many empty ones that are spread over fewer than ten atoms. The optical permittivity is from r²SCAN in VASP.", "check_against_measurements": {"summary": "Barriers for holes were compared with 18 photoemission values from three groups, mostly of simple oxides on GaN. A change of insulator within one group's values was 0.63 eV off, against 1.03 eV for predicting no change, but among the metal oxides alone it was hardly better than predicting no change. Barriers for electrons failed the same check (1.6 eV off, no better than no change), and oxynitrides, the interface's own dipole and the other properties are unchecked.", "properties": {"barrier for holes": {"bar": "missed, with an error in a change of 0.63 eV, where 0.5 was allowed and predicting no change gives 1.03", "least_change_taken_as_resolved": "0.65 eV"}}, "failed": {"barrier for electrons": "an error in a change of 1.63 eV, against a bar of 0.50 and 1.60 for predicting no change"}}, "known_limit": "Against 12 measured cases on GaN and SiC, ten of this method's conduction edges were within about 0.8 eV, as often high as low. MgO's was about 3 eV too low, and that of an oxide of Al and Ti 1.5 eV too high. So a change in the barrier for electrons between insulators was no better than predicting none.", "caveats": ["By our own rule, a cell is partly crystallised if its cations' strongest Bragg peak is over half a perfect crystal's. Glassy ones have 0.15 to 0.4 of it, and some lie between.", "The hybrid's gaps of these glasses can miss those of real films by about 2 eV either way. Silica's is 9.9 eV against a measured 8.9 (Afanas'ev and Stesmans, 2000), and MgO's barriers on GaN are 2.3 eV for holes and 0.1 for electrons, against a measured 1.2 and 2.8 (Supardan and colleagues, 2019)."], "quench_ps": 13.8, "partly_crystallised": false, "density_g_cm3": 5.031, "optical_permittivity_zz": 3.701, "gap_ev": {"r2scan": 3.938, "hse06": 4.954, "dielectric_dependent_pbe0": 5.873, "dielectric_dependent_pbe0_with_vibrations": 5.477}, "cations": {"Ga": {"anions_around": 4.25, "median_bond_angstrom": 1.857}, "Y": {"anions_around": 6.312, "median_bond_angstrom": 2.296}}, "largest_force_left_ev_angstrom": 0.043, "structure_from_learned_potential": {"lattice_angstrom": [[11.364, 0.0, 0.0], [0.0, 11.364, 0.0], [0.0, 0.0, 11.364]], "sites_fractional": [["Ga", 0.4772, 0.3244, 0.2085], ["Y", 0.6053, 0.8901, 0.5779], ["Ga", 0.1966, 0.2104, 0.1582], ["Y", 0.2933, 0.4045, 0.9887], ["Y", 0.5682, 0.5738, 0.057], ["O", 0.6109, 0.4293, 0.2625], ["O", 0.4169, 0.4644, 0.1306], ["Y", 0.3919, 0.1136, 0.7528], ["O", 0.0063, 0.0638, 0.4597], ["O", 0.7641, 0.7446, 0.5958], ["O", 0.1338, 0.306, 0.0395], ["O", 0.648, 0.8653, 0.7688], ["O", 0.4403, 0.0026, 0.9045], ["Y", 0.043, 0.4561, 0.1805], ["O", 0.9778, 0.183, 0.7362], ["O", 0.2199, 0.7977, 0.7624], ["O", 0.5855, 0.2061, 0.161], ["O", 0.8661, 0.4119, 0.8159], ["Y", 0.4075, 0.1296, 0.4414], ["O", 0.3604, 0.2789, 0.8477], ["Y", 0.0048, 0.2995, 0.8932], ["O", 0.533, 0.4446, 0.7295], ["Ga", 0.8862, 0.7615, 0.2156], ["O", 0.7911, 0.8893, 0.189], ["Y", 0.9463, 0.4232, 0.6393], ["O", 0.5026, 0.6726, 0.2313], ["Y", 0.9798, 0.2046, 0.3359], ["Y", 0.8452, 0.767, 0.7815], ["O", 0.9209, 0.3996, 0.0446], ["O", 0.7112, 0.2075, 0.4316], ["O", 0.4802, 0.701, 0.6344], ["O", 0.568, 0.9481, 0.1565], ["O", 0.2059, 0.0351, 0.7248], ["Y", 0.6951, 0.0349, 0.3075], ["O", 0.2833, 0.2649, 0.5802], ["Y", 0.7756, 0.2841, 0.1129], ["Y", 0.6734, 0.8434, 0.031], ["Y", 0.1416, 0.608, 0.7757], ["O", 0.3073, 0.5345, 0.848], ["O", 0.258, 0.7889, 0.1934], ["Y", 0.9356, 0.0055, 0.0857], ["O", 0.517, 0.736, 0.972], ["O", 0.022, 0.859, 0.192], ["O", 0.5278, 0.9744, 0.406], ["O", 0.0465, 0.3179, 0.5012], ["Y", 0.1051, 0.7472, 0.0564], ["Y", 0.4567, 0.826, 0.8173], ["Y", 0.4403, 0.86, 0.2747], ["O", 0.8789, 0.3588, 0.2695], ["O", 0.9667, 0.917, 0.7133], ["Y", 0.3457, 0.4074, 0.7111], ["O", 0.1423, 0.3066, 0.2789], ["O", 0.1568, 0.5408, 0.3345], ["Y", 0.6318, 0.5859, 0.6603], ["O", 0.5101, 0.1776, 0.6001], ["O", 0.1063, 0.8264, 0.4711], ["O", 0.2401, 0.5648, 0.5838], ["O", 0.7341, 0.3811, 0.6042], ["O", 0.7317, 0.6689, 0.0851], ["Y", 0.1137, 0.1597, 0.5987], ["Y", 0.2383, 0.3832, 0.429], ["Y", 0.2629, 0.8861, 0.5824], ["O", 0.893, 0.5217, 0.4635], ["O", 0.6761, 0.4192, 0.9955], ["O", 0.9943, 0.6771, 0.8964], ["O", 0.0855, 0.9274, 0.9612], ["Ga", 0.5438, 0.5575, 0.3352], ["Y", 0.9278, 0.9051, 0.5161], ["Y", 0.3038, 0.6078, 0.2279], ["Y", 0.45, 0.0805, 0.0821], ["O", 0.7534, 0.9648, 0.4808], ["O", 0.3478, 0.2413, 0.1097], ["O", 0.9953, 0.6209, 0.6473], ["O", 0.1077, 0.4123, 0.7631], ["O", 0.2441, 0.0383, 0.4698], ["O", 0.8671, 0.1646, 0.9689], ["O", 0.9596, 0.6345, 0.1456], ["O", 0.8287, 0.9106, 0.934], ["O", 0.3388, 0.0221, 0.2358], ["Y", 0.8419, 0.0649, 0.8045], ["Ga", 0.6642, 0.221, 0.5865], ["Ga", 0.1158, 0.9223, 0.8058], ["Y", 0.7491, 0.3959, 0.4022], ["O", 0.3485, 0.7763, 0.4354], ["O", 0.6549, 0.5846, 0.4501], ["O", 0.0905, 0.0933, 0.1961], ["O", 0.7025, 0.1755, 0.7398], ["O", 0.8962, 0.7478, 0.3798], ["O", 0.842, 0.1259, 0.2156], ["Y", 0.0676, 0.6404, 0.4697], ["Ga", 0.8021, 0.6544, 0.4681], ["O", 0.4033, 0.5289, 0.4117], ["Ga", 0.3715, 0.6442, 0.5252], ["Y", 0.85, 0.5569, 0.972], ["Y", 0.6847, 0.3577, 0.8126], ["Y", 0.1667, 0.9422, 0.3015], ["O", 0.1869, 0.5597, 0.0823], ["O", 0.7337, 0.6135, 0.8181], ["O", 0.4319, 0.9444, 0.6541], ["O", 0.394, 0.2924, 0.3443]]}, "structure_after_r2scan": {"lattice_angstrom": [[11.242, -0.231, 0.098], [-0.231, 11.356, -0.368], [0.098, -0.368, 11.296]], "sites_fractional": [["Ga", 0.4725, 0.3161, 0.2022], ["Y", 0.595, 0.8954, 0.5868], ["Ga", 0.185, 0.2132, 0.1409], ["Y", 0.2958, 0.3934, 0.9773], ["Y", 0.5669, 0.5712, 0.0571], ["O", 0.607, 0.4175, 0.2633], ["O", 0.4162, 0.4558, 0.1269], ["Y", 0.4494, 0.1186, 0.7687], ["O", 0.0046, 0.0591, 0.4419], ["O", 0.7739, 0.7569, 0.6128], ["O", 0.143, 0.2689, 0.9996], ["O", 0.6142, 0.8635, 0.781], ["O", 0.4107, 0.9953, 0.9106], ["Y", 0.0263, 0.4683, 0.1992], ["O", 0.9556, 0.1895, 0.7179], ["O", 0.2209, 0.8015, 0.7616], ["O", 0.5819, 0.1883, 0.1591], ["O", 0.8566, 0.423, 0.8159], ["Y", 0.4066, 0.1327, 0.4416], ["O", 0.4067, 0.2974, 0.8344], ["Y", 0.9953, 0.2979, 0.886], ["O", 0.5667, 0.4727, 0.7147], ["Ga", 0.8551, 0.7663, 0.2072], ["O", 0.7867, 0.9024, 0.1542], ["Y", 0.9441, 0.4114, 0.6407], ["O", 0.5022, 0.6653, 0.2365], ["Y", 0.9688, 0.2041, 0.3314], ["Y", 0.9156, 0.7627, 0.7846], ["O", 0.9262, 0.3989, 0.0462], ["O", 0.7338, 0.1885, 0.3983], ["O", 0.4734, 0.7113, 0.6364], ["O", 0.5529, 0.9262, 0.1324], ["O", 0.2134, 0.055, 0.7323], ["Y", 0.6825, 0.0418, 0.256], ["O", 0.2946, 0.2752, 0.5687], ["Y", 0.7742, 0.284, 0.1028], ["Y", 0.6797, 0.8305, 0.9888], ["Y", 0.1563, 0.5917, 0.781], ["O", 0.321, 0.5287, 0.8451], ["O", 0.2596, 0.7835, 0.1963], ["Y", 0.9406, 0.0046, 0.0708], ["O", 0.525, 0.6997, 0.927], ["O", 0.0083, 0.8617, 0.1947], ["O", 0.5585, 0.9654, 0.4023], ["O", 0.0522, 0.3157, 0.4957], ["Y", 0.1062, 0.7427, 0.0717], ["Y", 0.4207, 0.8242, 0.8199], ["Y", 0.443, 0.8526, 0.2804], ["O", 0.8694, 0.3621, 0.2732], ["O", 0.9953, 0.9251, 0.7043], ["Y", 0.3814, 0.4136, 0.6979], ["O", 0.1321, 0.3164, 0.2615], ["O", 0.1539, 0.5443, 0.3426], ["Y", 0.6279, 0.6541, 0.734], ["O", 0.535, 0.1713, 0.5873], ["O", 0.0868, 0.8248, 0.4718], ["O", 0.2391, 0.5649, 0.5866], ["O", 0.7599, 0.324, 0.6001], ["O", 0.7294, 0.6764, 0.103], ["Y", 0.1199, 0.1683, 0.6036], ["Y", 0.2361, 0.3827, 0.4233], ["Y", 0.2497, 0.8956, 0.5864], ["O", 0.8895, 0.5362, 0.4674], ["O", 0.6772, 0.4262, 0.9908], ["O", 0.017, 0.6624, 0.9097], ["O", 0.0956, 0.9161, 0.9649], ["Ga", 0.5444, 0.5523, 0.3362], ["Y", 0.9169, 0.9164, 0.5208], ["Y", 0.3009, 0.6012, 0.2293], ["Y", 0.4317, 0.0617, 0.0898], ["O", 0.7554, 0.0241, 0.5939], ["O", 0.3457, 0.2328, 0.1023], ["O", 0.0006, 0.6159, 0.6664], ["O", 0.1068, 0.4015, 0.7573], ["O", 0.2375, 0.0427, 0.4797], ["O", 0.8656, 0.1651, 0.9596], ["O", 0.9512, 0.6372, 0.1564], ["O", 0.8404, 0.9149, 0.9094], ["O", 0.3465, 0.0165, 0.262], ["Y", 0.8145, 0.0635, 0.7939], ["Ga", 0.6966, 0.1706, 0.5562], ["Ga", 0.1335, 0.9428, 0.8144], ["Y", 0.7408, 0.3911, 0.4109], ["O", 0.3395, 0.7776, 0.4414], ["O", 0.6492, 0.5764, 0.4571], ["O", 0.0949, 0.0897, 0.1942], ["O", 0.6453, 0.1587, 0.8063], ["O", 0.8308, 0.7801, 0.3743], ["O", 0.8448, 0.132, 0.1922], ["Y", 0.0719, 0.6382, 0.4894], ["Ga", 0.7895, 0.6623, 0.4733], ["O", 0.3971, 0.5285, 0.408], ["Ga", 0.3697, 0.6487, 0.5247], ["Y", 0.8527, 0.5569, 0.9809], ["Y", 0.6738, 0.3494, 0.7987], ["Y", 0.1539, 0.9492, 0.3097], ["O", 0.1826, 0.546, 0.0853], ["O", 0.765, 0.6735, 0.8621], ["O", 0.4264, 0.9486, 0.6555], ["O", 0.391, 0.2856, 0.3405]]}, "run_times": ["r²SCAN and HSE06 on the channel's crystal in our DFT code (4 atoms): 11 s on 16 vCPUs (Intel Xeon).", "melt, quench and vibrations of the glass with PET-MAD, 6 runs (100 atoms): 1,269 to 1,953 s each on 4 vCPUs (AMD EPYC).", "r²SCAN relaxation of the glass in our DFT code, 6 runs (100 atoms): 99 to 642 s each on 16 vCPUs (AMD EPYC, Intel Xeon).", "levels of the glass in our DFT code, once with HSE06 and twice with dielectric-dependent PBE0, 6 runs (100 atoms): 203 to 307 s each on 16 vCPUs (AMD EPYC).", "melt and quench of the insulator on the channel with PET-MAD, 10 runs (287 atoms): 715 to 1,841 s each on 16 vCPUs (AMD EPYC, Intel Xeon).", "r²SCAN relaxation of the stack in our DFT code, 10 runs (377 atoms): 333 to 1,041 s each on 16 vCPUs (AMD EPYC, Intel Xeon)."]}